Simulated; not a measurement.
{"formula": "Na2YHgF8", "space_group": "P-1", "property": "refractive index and optical absorption", "method": {"name": "r²SCAN by independent particles, moved to HSE06's gap, without excitons, local fields, phonons or spin–orbit coupling", "program": "dft", "known_error": "We have no test on magnets, and in our tests on 54 other crystals with direct gaps over 1.2 eV, it missed the refractive index measured below the gap by 3% on average."}, "notes": ["The onsets share the error of HSE06's gap. We have no test on such magnets, and in our tests on 44 magnetic insulators of 3d metals HSE06 missed the measured gap by 0.7 eV on average.", "The remaining notes are on the crystal's structure and ground state.", "r²SCAN can choose the wrong magnetic order, or give one to a crystal that really has none."], "caution": "Some of these results are doubtful; see the notes after them.", "values": {"refractive_index_at_long_wavelengths": 1.68, "electronic_permittivity": 2.83, "refractive_index_at_589_nm": 1.87, "refractive_index_at_589_nm_by_polarisation": {"at 47° from b": 1.56, "at 37° from c": 1.88, "at 44° from b": 2.12}, "birefringence_at_long_wavelengths": 0.324, "birefringence_at_589_nm": 0.561, "abbe_number": null, "onset_of_direct_absorption_at_1_per_μm_eV": 2.23, "onset_above_band_gap_eV": 0.08, "onset_of_direct_absorption_at_10_per_μm_eV": 2.63, "direct_absorption_at_589_nm_per_μm": 0, "efficiency_of_an_ideal_solar_cell_0.5_μm_thick_by_direct_absorption_percent": 14.9}, "structure": {"cell": {"a": 3.815, "b": 5.432, "c": 7.742, "alpha": 86.8, "beta": 90.1, "gamma": 87.43}, "sites": [["Na", "2i", 0.4987, 0.503, 0.2469], ["Y", "1a", 0, 0, 0], ["Hg", "1b", 0, 0, 0.5], ["F", "2i", 0.0205, 0.2621, 0.7741], ["F", "2i", 0.0334, 0.2091, 0.2623], ["F", "2i", 0.4381, 0.7593, 0.4887], ["F", "2i", 0.4983, 0.7703, 0.9759]], "relaxed_in": "r²SCAN", "starting_structure": "a calculated one from the Alexandria database"}, "ground_state": {"method": "r²SCAN", "program": "dft", "energy_above_hull_meV_per_atom": 47, "magnetic_order": "antiferromagnetic", "kind_of_order_is_decided_in_this_method": false}, "notes_on_the_results": {"notes": ["Every transition is moved up by 1.25 eV, which makes the least direct gap 2.23 eV, as in HSE06. The band gap in HSE06 is 2.15 eV, and without phonons nothing is absorbed between the two.", "The transition across r²SCAN's least direct gap is weak: its Kane energy 2|p|²/m is 0.01 eV, as a mean over polarisations. No transition at that point up to 3.0 eV higher has a mean Kane energy of 1 eV.", "Some polarisation reaches 1 per μm at 2.23 eV, and at 2.52 eV all of them do, a spread of 0.29 eV. The first polarisation lies at 37° from b and the last at 34° from c, 55° apart. In between, the strongest absorption falls back to 0.03 per μm, at 2.35 eV.", "Up to 9 eV, the mean ε₂, smoothed by 0.1 eV, has 5 peaks, of which the lowest in energy and the most prominent are 1.5 at 2.7 eV, 1.5 at 3.8 eV, 1.7 at 4.8 eV and 1.6 at 5.3 eV.", "The mean index rises by 0.2693 from 656 to 486 nm, for an Abbe number of 3.2, which doesn't count, since the crystal absorbs at or near those wavelengths.", "Sunlight (AM1.5G) offers 11.5 mA/cm² above the band gap of 2.15 eV, of which a film 500 nm thick on a mirror, with no reflection at its front, absorbs 8.8 by direct transitions. With only the radiative loss of a perfect absorber with that gap, a film's efficiency would be 14.9%. That is as uncertain as the absorption near the edge.", "The shift exceeds the gap that it corrects, so the strength of the absorption near the edge is uncertain. Where that absorption is strong, the index is uncertain too, even at long wavelengths. In a magnet one shift for all transitions is crude, and those within an ion's own shell, which colour many such crystals, are missing. If p, d or f levels of Hg form a band edge, spin–orbit coupling mixes them, which can brighten a weak or forbidden transition, though not one that parity forbids, and can shrink the spread between polarisations.", "The remaining notes are on the crystal's structure and ground state.", "The magnetic order is undecided, since the lowest states are too close to rank with confidence.", "The gap depends on the order: in r²SCAN and on the same k-points, another state, with a net moment of 1.0 μB per formula unit, has a gap that is 0.10 eV narrower.", "At its size, the gap in r²SCAN is typically 20 to 40% too narrow, by our tests, and can be under half the real one."]}, "run_times": {"this_property": ["HSE06 single point with band energies (24 atoms, 24 k-points, bands at 6 k-points, spin-polarised): 84 s on 16 vCPUs (Intel Xeon).", "r²SCAN single point with independent-particle optics (24 atoms, 120 k-points, 60-point k-mesh for the optics, 185 bands, k·p interpolation between the k-points, spin-polarised): 91 s on 16 vCPUs (Intel Xeon).", "r²SCAN single point with independent-particle optics (24 atoms, 120 k-points, 1 k-point for the optics, 41 empty bands, spin-polarised): 39 s on 16 vCPUs (Intel Xeon).", "Together these used 57 vCPU-minutes."]}}